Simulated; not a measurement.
{"formula": "Mg3SeO6", "space_group": "R-3", "property": "lattice thermal conductivity", "of": {"temperature_K": 600}, "method": {"name": "the phonons' Boltzmann equation with three-phonon, four-phonon and isotope scattering, and wave-like tunnelling between branches, on forces from r²SCAN", "program": "The DFT code, phono3py 4.13 and FourPhonon 1.3, with our own scripts for the force constants", "known_error": "In our test of r²SCAN near 300 K on 44 crystals that are bonded in three dimensions, it lay typically 13% above single crystals' measured values and 50% above polycrystals', and one in ten was off by a factor of 2."}, "notes": ["The crystal is taken as perfectly ordered, and any mixing of its elements on one kind of site, as in a solid solution, would usually lower the conductivity, and greatly if their masses differ widely.", "The conductivity is a mean over directions, for the perfect lattice as it is at 0 K, whether or not that survives to this temperature.", "The force constants were fitted to the forces in 70 randomly displaced supercells, with Born charges found by perturbation theory with r²SCAN.", "The strongest bonds set the cubic forces' share, which says little of a loosely held atom.", "The carriers' medians are weighted by the heat that each mode carries, and that of the free path needn't be the product of the other two. These medians follow whichever modes still carry the heat, so more scattering can raise them.", "Branches are counted from the lowest at each wavevector.", "The phonons' mesh has 375 wavevectors, and a listed mode's share of the heat is that of all its equivalent wavevectors together. The modes nearest Γ also stand for the longer waves that the mesh misses, so their shares, and those of the lowest frequencies, depend on the mesh.", "Tunnelling between branches is in the conductivity, and is left out of the shares of the heat and of the medians.", "An element's sites are numbered in the order in which the structure lists them.", "Wavevectors q are in the reciprocal axes of the conventional cell.", "The remaining notes are on the crystal's structure and ground state.", "The gap in r²SCAN is typically 20 to 30% too narrow, by our tests."], "structure": {"cell": {"a": 8.381, "c": 10.038}, "sites": [["Mg", "18f", 0.0419, 0.2658, 0.2085], ["Se", "3a", 0, 0, 0], ["Se", "3b", 0, 0, 0.5], ["O", "18f", 0.0279, 0.1825, 0.8913], ["O", "18f", 0.0297, 0.1934, 0.4023]], "relaxed_in": "r²SCAN", "starting_structure": "a calculated one from the Alexandria database"}, "values": {"conductivity_W_per_m_K": 5.8, "conductivity_by_axis_W_per_m_K": {"a": 5.7, "b": 5.7, "c": 6.1}, "isotopically_pure_conductivity_W_per_m_K": 5.9, "conductivity_in_100_nm_grains_W_per_m_K": 4.7, "frequency_below_which_heat_is_carried_in_100_nm_grains_cm-1": {"50%": 113, "90%": 225}, "percent_of_heat_by_the_lowest_three_branches_in_100_nm_grains": 77, "lattice_thermal_diffusivity_mm2_per_s": 1.6, "isochoric_heat_capacity_MJ_per_m3_K": 3.69, "heat_carriers": {"median_free_path_nm": 20, "median_speed_km_per_s": 4.6, "median_lifetime_ps": 4.2, "percent_of_heat_capacity_that_carries_half_the_heat": 0.69}, "frequency_below_which_heat_is_carried_cm-1": {"50%": 95, "90%": 194}, "percent_of_heat_by_frequency_cm-1": {"0 to 50": 13, "50 to 100": 39, "100 to 150": 28, "150 to 200": 11, "200 to 250": 3, "250 to 300": 2, "300 to 350": 1, "over 350": 4}, "percent_of_heat_by_branch": {"1": 24, "2": 32, "3": 25, "4": 5, "5": 3, "6": 1, "7 to 60": 9}, "modes_that_carry_the_most_heat": [{"branch": 2, "at": "q = (1/5, 0, 0)", "equivalent_wavevectors": 6, "frequency_cm-1": 49, "speed_km_per_s": 5.3, "lifetime_ps": 14, "percent_of_heat": 5.1}, {"branch": 3, "at": "q = (1/5, 0, 0)", "equivalent_wavevectors": 6, "frequency_cm-1": 75, "speed_km_per_s": 7.9, "lifetime_ps": 5.9, "percent_of_heat": 4.8}, {"branch": 3, "at": "q = (0, 1/5, 1/5)", "equivalent_wavevectors": 6, "frequency_cm-1": 93, "speed_km_per_s": 8.0, "lifetime_ps": 5.8, "percent_of_heat": 3.9}, {"branch": 1, "at": "q = (0, 0, 1/5)", "equivalent_wavevectors": 2, "frequency_cm-1": 32, "speed_km_per_s": 4.8, "lifetime_ps": 40, "percent_of_heat": 2.9}, {"branch": 2, "at": "q = (0, 0, 1/5)", "equivalent_wavevectors": 2, "frequency_cm-1": 32, "speed_km_per_s": 4.8, "lifetime_ps": 40, "percent_of_heat": 2.9}, {"branch": 1, "at": "q = (1/5, 0, 1/5)", "equivalent_wavevectors": 6, "frequency_cm-1": 52, "speed_km_per_s": 4.6, "lifetime_ps": 12, "percent_of_heat": 2.7}, {"branch": 3, "at": "q = (1/5, 0, 1/5)", "equivalent_wavevectors": 6, "frequency_cm-1": 90, "speed_km_per_s": 7.8, "lifetime_ps": 4.3, "percent_of_heat": 2.7}, {"branch": 2, "at": "q = (1/5, 0, 1/5)", "equivalent_wavevectors": 6, "frequency_cm-1": 55, "speed_km_per_s": 5.1, "lifetime_ps": 8.3, "percent_of_heat": 2.3}], "heat_capacity_weighted_anharmonic_linewidth_percent_of_frequency": 3.2, "cubic_forces_at_classical_thermal_displacements_percent_of_harmonic": 16, "four_phonon_percent_of_heat_carrying_phonons_scattering": 8, "tunnelling_percent_of_conductivity": 15}, "ground_state": {"method": "r²SCAN", "program": "dft", "energy_above_hull_meV_per_atom": 14, "magnetic_order": "none"}, "notes_on_the_results": {"notes": ["The conductivity would be 7% higher without four-phonon scattering, and unchanged in the relaxation-time approximation.", "Our own correction for the longest sound waves, which phono3py's mesh samples poorly, gives 12% of the conductivity.", "The grains' walls are taken to scatter every phonon. The conductivity in grains includes 0.89 W/(m K) of tunnelling, which was calculated again with the walls' scattering added to the modes' widths.", "Tunnelling isn't calculated again for the mean values without four-phonon scattering and with one isotope of each element, but is held at 0.90 W/(m K).", "By the fitted force constants, the lowest optical mode at Γ is 189 cm⁻¹, moving the atoms mostly perpendicular to c, with 54% of its kinetic energy on Se (30% on Se1 and 24% on Se2), 25% on O (13% on O2 and 12% on O1) and 21% on Mg; and the lowest mode of the waves that double the cell, at q = (1/2, 0, 1/2), is 121 cm⁻¹, with 40% of its kinetic energy on O (30% on O1 and 10% on O2), 34% on Se (34% on Se1) and 27% on Mg. A mode can be low because its atoms are heavy, so these shares needn't show which atom is held most loosely.", "A separate calculation of its harmonic spectrum, by frozen waves, found no imaginary mode at its own wavevectors."]}, "run_times": {"this_property": ["Drawing of randomly displaced supercells: 2 s on 4 vCPUs (AMD EPYC).", "r²SCAN single point, 66 runs: from 4 s (80 atoms, 4 k-points) to 22 s (100 atoms, 9 k-points) on 16 vCPUs (AMD EPYC), summing to 14 min.", "r²SCAN single point, 8 runs: from 15 s to 17 s (both of those: 60 atoms, 6 k-points) on 4 vCPUs (AMD EPYC), summing to 2.1 min.", "r²SCAN DFPT permittivity and Born charges with their ground state (20 atoms, 54 k-points, further k-points of its own for the field's response): 11 s on 16 vCPUs (AMD EPYC).", "phono3py and FourPhonon, phonon Boltzmann transport with three-phonon scattering and randomly sampled four-phonon processes, after a fit of force constants to given forces (20 atoms, 375 three-phonon q-points): 4.8 min on 16 vCPUs (AMD EPYC).", "Together these used 5.1 vCPU-hours."]}}